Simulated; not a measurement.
{"material": "amorphous Zr₀.₉Si₀.₁O₁.₇₁N₀.₁₉ on monolayer WS₂", "family": "amorphous insulators on monolayer channels", "design": {"channel": "WS2", "host": "Zr", "guest": "Si", "share": 0.1, "nitrogen": 0.1}, "what": "one cell of amorphous Zr₀.₉Si₀.₁O₁.₇₁N₀.₁₉", "formula": "Zr31N6O61Si4", "method": "Quenched from the melt with the learned potential PET-MAD, which also gave the vibrations, and relaxed with its cell in r²SCAN (our DFT code). The gap with vibrations is from one snapshot, so its difference from the gap at rest is noisy. A gap is at Γ. It passes over one filled level for every 20 anions, and up to as many empty ones that are spread over fewer than ten atoms. The optical permittivity is from r²SCAN in VASP.", "check_against_measurements": {"summary": "This method failed its check, against 20 barriers for holes by photoemission on MoS₂ and WS₂ of one or more layers. A change of insulator was 1.31 eV off (root mean square), where 0.5 was allowed and predicting no change gives 1.28. The values were 1.0 eV off, and the worst, one each of TiO₂ and ZnO, 2.5 eV. Three changes of channel on silica were 0.95 eV off, against 0.57. Six conduction edges by internal photoemission were from 0.4 eV too low to 1.4 eV too high. These figures are from before hydrogen was tethered to the anions in the melt. The channel's gap, which the barrier for electrons subtracts, is unchecked, as are the density, the permittivity and the bonds.", "properties": {}}, "caveats": ["By our own rule, a cell is partly crystallised if its cations' strongest Bragg peak is over half a perfect crystal's. Glassy ones have 0.15 to 0.4 of it, and some lie between.", "The hybrid's gaps of these glasses can miss those of real films by about 2 eV either way. Silica's is 9.9 eV against a measured 8.9 (Afanas'ev and Stesmans, 2000)."], "quench_ps": 13.8, "partly_crystallised": false, "density_g_cm3": 4.986, "optical_permittivity_zz": 4.491, "gap_ev": {"r2scan": 3.947, "hse06": 4.924, "dielectric_dependent_pbe0": 5.442, "dielectric_dependent_pbe0_with_vibrations": 5.361}, "cations": {"Si": {"anions_around": 4.0, "median_bond_angstrom": 1.627}, "Zr": {"anions_around": 6.387, "median_bond_angstrom": 2.136}}, "largest_force_left_ev_angstrom": 0.06, "structure_from_learned_potential": {"lattice_angstrom": [[11.016, 0.0, 0.0], [0.0, 11.016, 0.0], [0.0, 0.0, 11.016]], "sites_fractional": [["Si", 0.9355, 0.7835, 0.1197], ["Zr", 0.0893, 0.2649, 0.656], ["O", 0.4995, 0.1097, 0.5578], ["O", 0.723, 0.496, 0.2411], ["Zr", 0.0361, 0.6706, 0.8295], ["O", 0.5935, 0.362, 0.8378], ["O", 0.9653, 0.0346, 0.3897], ["Zr", 0.2399, 0.8138, 0.0363], ["O", 0.2905, 0.685, 0.1856], ["O", 0.749, 0.0749, 0.4458], ["Si", 0.6362, 0.3787, 0.2363], ["N", 0.3366, 0.4665, 0.0884], ["O", 0.7111, 0.8774, 0.2487], ["Zr", 0.3928, 0.7405, 0.3527], ["Zr", 0.947, 0.4841, 0.0359], ["Zr", 0.5272, 0.2553, 0.4397], ["Zr", 0.6106, 0.5418, 0.7679], ["O", 0.9051, 0.2922, 0.6866], ["O", 0.7009, 0.7099, 0.7393], ["O", 0.8322, 0.1107, 0.1987], ["Zr", 0.1973, 0.2095, 0.3853], ["O", 0.5158, 0.707, 0.198], ["O", 0.0992, 0.1432, 0.2387], ["O", 0.5886, 0.9286, 0.7118], ["O", 0.832, 0.3395, 0.0153], ["O", 0.7155, 0.8637, 0.5352], ["O", 0.6154, 0.1374, 0.7971], ["N", 0.8245, 0.6757, 0.1123], ["Si", 0.7958, 0.3541, 0.6105], ["O", 0.3646, 0.7087, 0.9499], ["Zr", 0.9733, 0.1985, 0.098], ["Zr", 0.3283, 0.0173, 0.5858], ["N", 0.9102, 0.8141, 0.8326], ["Zr", 0.4529, 0.6085, 0.0573], ["Zr", 0.8751, 0.2022, 0.3703], ["O", 0.2368, 0.0283, 0.4175], ["O", 0.1655, 0.4229, 0.6255], ["O", 0.3372, 0.9626, 0.9613], ["N", 0.4793, 0.6161, 0.6671], ["Zr", 0.9086, 0.5029, 0.3441], ["Zr", 0.1061, 0.7122, 0.521], ["O", 0.6108, 0.6037, 0.9489], ["O", 0.8439, 0.3809, 0.4708], ["O", 0.9659, 0.84, 0.2522], ["Zr", 0.6888, 0.6863, 0.2681], ["O", 0.5048, 0.4066, 0.2984], ["O", 0.684, 0.2545, 0.5927], ["O", 0.0306, 0.5436, 0.1953], ["O", 0.5871, 0.3324, 0.1028], ["O", 0.586, 0.1005, 0.0282], ["Zr", 0.3363, 0.4966, 0.6178], ["O", 0.8822, 0.581, 0.8934], ["Zr", 0.2239, 0.1052, 0.8942], ["Zr", 0.722, 0.9953, 0.0969], ["O", 0.9228, 0.3345, 0.2475], ["O", 0.0724, 0.3416, 0.0433], ["Zr", 0.9441, 0.9999, 0.8593], ["O", 0.39, 0.853, 0.7335], ["O", 0.5626, 0.6992, 0.422], ["Zr", 0.5437, 0.777, 0.6027], ["O", 0.8225, 0.1107, 0.9562], ["O", 0.9621, 0.828, 0.5065], ["O", 0.2184, 0.6622, 0.684], ["O", 0.1698, 0.8163, 0.8498], ["O", 0.1099, 0.5346, 0.9295], ["O", 0.6383, 0.8757, 0.967], ["O", 0.3136, 0.5918, 0.4267], ["Zr", 0.8343, 0.9114, 0.3916], ["Zr", 0.8476, 0.7977, 0.6575], ["Zr", 0.7584, 0.7345, 0.9371], ["O", 0.0592, 0.7518, 0.0445], ["O", 0.4168, 0.8668, 0.49], ["O", 0.3613, 0.4097, 0.7932], ["O", 0.8239, 0.6621, 0.3857], ["O", 0.0701, 0.5603, 0.4179], ["N", 0.4502, 0.3604, 0.5656], ["O", 0.1928, 0.8774, 0.618], ["O", 0.0376, 0.2471, 0.4682], ["O", 0.9769, 0.6587, 0.6581], ["O", 0.7428, 0.4774, 0.6634], ["Zr", 0.1184, 0.9487, 0.3052], ["Zr", 0.4741, 0.2586, 0.7236], ["Si", 0.254, 0.8009, 0.7288], ["Zr", 0.2359, 0.3992, 0.9367], ["O", 0.0628, 0.0676, 0.9983], ["O", 0.8702, 0.8953, 0.0406], ["O", 0.0847, 0.0675, 0.7635], ["O", 0.2434, 0.1861, 0.5726], ["N", 0.3707, 0.1046, 0.7698], ["O", 0.8434, 0.9969, 0.6968], ["Zr", 0.3871, 0.3068, 0.1686], ["Zr", 0.6816, 0.2471, 0.9518], ["O", 0.3079, 0.2317, 0.0178], ["O", 0.1617, 0.2711, 0.8287], ["Zr", 0.4999, 0.9881, 0.8654], ["O", 0.1922, 0.79, 0.3797], ["Zr", 0.2006, 0.5421, 0.2678], ["Zr", 0.6869, 0.0579, 0.6231], ["O", 0.2303, 0.9278, 0.171], ["O", 0.3936, 0.1962, 0.3256], ["O", 0.6841, 0.2695, 0.3229], ["O", 0.2387, 0.3655, 0.2861]]}, "structure_after_r2scan": {"lattice_angstrom": [[10.787, 0.033, 0.055], [0.033, 11.2, -0.026], [0.055, -0.026, 11.028]], "sites_fractional": [["Si", 0.9354, 0.7875, 0.1214], ["Zr", 0.0895, 0.2687, 0.6555], ["O", 0.4995, 0.1085, 0.5548], ["O", 0.7292, 0.4942, 0.236], ["Zr", 0.0338, 0.668, 0.8267], ["O", 0.5968, 0.3606, 0.8365], ["O", 0.971, 0.0345, 0.3984], ["Zr", 0.2399, 0.818, 0.0341], ["O", 0.2905, 0.6838, 0.1851], ["O", 0.7495, 0.0823, 0.4496], ["Si", 0.6398, 0.3794, 0.2347], ["N", 0.3318, 0.4674, 0.0902], ["O", 0.7097, 0.8791, 0.2511], ["Zr", 0.3927, 0.7415, 0.3539], ["Zr", 0.9467, 0.4814, 0.035], ["Zr", 0.5313, 0.2512, 0.4366], ["Zr", 0.6049, 0.5402, 0.7677], ["O", 0.9, 0.2896, 0.6875], ["O", 0.6953, 0.7082, 0.7368], ["O", 0.8362, 0.1045, 0.2024], ["Zr", 0.2023, 0.2087, 0.3849], ["O", 0.519, 0.7011, 0.2008], ["O", 0.0982, 0.1441, 0.242], ["O", 0.5909, 0.9287, 0.7167], ["O", 0.8335, 0.3366, 0.0143], ["O", 0.7126, 0.8708, 0.5349], ["O", 0.6191, 0.1378, 0.7971], ["N", 0.8221, 0.6832, 0.1131], ["Si", 0.7903, 0.3526, 0.6116], ["O", 0.3633, 0.71, 0.9509], ["Zr", 0.9739, 0.1982, 0.0979], ["Zr", 0.3265, 0.0165, 0.5875], ["N", 0.9061, 0.8112, 0.8335], ["Zr", 0.4483, 0.6096, 0.0607], ["Zr", 0.882, 0.2008, 0.3696], ["O", 0.2444, 0.03, 0.4162], ["O", 0.1625, 0.4251, 0.6265], ["O", 0.3364, 0.9645, 0.9587], ["N", 0.4758, 0.6159, 0.6635], ["Zr", 0.9099, 0.4956, 0.3475], ["Zr", 0.1011, 0.7119, 0.5189], ["O", 0.6069, 0.6048, 0.9479], ["O", 0.8396, 0.3749, 0.4716], ["O", 0.9662, 0.844, 0.2534], ["Zr", 0.6939, 0.6862, 0.2699], ["O", 0.5063, 0.4063, 0.2994], ["O", 0.6747, 0.2563, 0.598], ["O", 0.0289, 0.5384, 0.1943], ["O", 0.5883, 0.3325, 0.1021], ["O", 0.5848, 0.1013, 0.0281], ["Zr", 0.3365, 0.4976, 0.6088], ["O", 0.8782, 0.581, 0.8954], ["Zr", 0.2259, 0.1096, 0.8943], ["Zr", 0.7216, 0.9959, 0.0995], ["O", 0.9254, 0.3298, 0.2465], ["O", 0.0743, 0.3401, 0.0408], ["Zr", 0.9473, 0.9946, 0.8621], ["O", 0.3863, 0.8532, 0.7304], ["O", 0.5637, 0.7036, 0.4253], ["Zr", 0.5402, 0.7781, 0.6053], ["O", 0.8251, 0.1098, 0.9596], ["O", 0.9559, 0.826, 0.5035], ["O", 0.2122, 0.665, 0.6828], ["O", 0.1638, 0.8169, 0.8493], ["O", 0.1081, 0.5319, 0.926], ["O", 0.6362, 0.8773, 0.9709], ["O", 0.3153, 0.5913, 0.4245], ["Zr", 0.8317, 0.92, 0.3922], ["Zr", 0.8427, 0.7998, 0.6582], ["Zr", 0.754, 0.7333, 0.9387], ["O", 0.0611, 0.7505, 0.0473], ["O", 0.4155, 0.8676, 0.4916], ["O", 0.3659, 0.4136, 0.789], ["O", 0.8241, 0.6504, 0.3893], ["O", 0.0716, 0.561, 0.4158], ["N", 0.4459, 0.3573, 0.5598], ["O", 0.1862, 0.877, 0.6158], ["O", 0.0399, 0.2519, 0.4675], ["O", 0.9704, 0.6595, 0.6567], ["O", 0.7403, 0.4773, 0.662], ["Zr", 0.1234, 0.9487, 0.3081], ["Zr", 0.476, 0.2604, 0.7194], ["Si", 0.2479, 0.8022, 0.7261], ["Zr", 0.237, 0.3992, 0.9334], ["O", 0.0669, 0.0663, 0.0017], ["O", 0.8738, 0.8982, 0.041], ["O", 0.0892, 0.0646, 0.7673], ["O", 0.2419, 0.1849, 0.5729], ["N", 0.3744, 0.1062, 0.7687], ["O", 0.8452, 0.9955, 0.7006], ["Zr", 0.3893, 0.3082, 0.1669], ["Zr", 0.6825, 0.2462, 0.9503], ["O", 0.3135, 0.2362, 0.0143], ["O", 0.1631, 0.2718, 0.8258], ["Zr", 0.5037, 0.9923, 0.8694], ["O", 0.1929, 0.7918, 0.382], ["Zr", 0.2038, 0.5387, 0.2632], ["Zr", 0.6865, 0.0582, 0.6271], ["O", 0.2387, 0.9246, 0.1744], ["O", 0.399, 0.1952, 0.3185], ["O", 0.6879, 0.2694, 0.3181], ["O", 0.24, 0.364, 0.2877]]}, "run_times": ["r²SCAN and HSE06 on the channel in our DFT code, 2 runs (3 to 12 atoms): 22 to 28 s each on 16 vCPUs (AMD EPYC, Intel Xeon).", "melt, quench and vibrations of the glass with PET-MAD, 6 runs (102 atoms): 2,022 to 2,582 s each on 4 vCPUs (AMD EPYC).", "r²SCAN relaxation of the glass in our DFT code, 6 runs (102 atoms): 144 to 319 s each on 16 vCPUs (AMD EPYC, Intel Xeon).", "levels of the glass in our DFT code, once with HSE06 and twice with dielectric-dependent PBE0, 6 runs (102 atoms): 202 to 369 s each on 16 vCPUs (AMD EPYC).", "melt and quench of the film with PET-MAD, 16 runs (125 atoms): 2,022 to 3,255 s each on 4 vCPUs (AMD EPYC).", "relaxation of the sheet on the film with PET-MAD and D3, 16 runs (161 atoms): 455 to 691 s each on 4 vCPUs (AMD EPYC).", "r²SCAN+rVV10 relaxation of the stack in our DFT code, 16 runs (161 atoms): 67 to 342 s each on 16 vCPUs (AMD EPYC, Intel Xeon)."]}